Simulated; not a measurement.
{"formula": "Co2(TeO3)Cl2", "space_group": "P2_1/m", "property": "refractive index and optical absorption", "method": {"name": "r²SCAN+U+rVV10 by independent particles, moved to HSE06's gap, without excitons, local fields, phonons or spin–orbit coupling", "program": "dft", "known_error": "We have no test on magnets, and in our tests on 54 other crystals with direct gaps over 1.2 eV, it missed the refractive index measured below the gap by 3% on average."}, "notes": ["In a magnet one shift for all transitions is crude, and those within an ion's own shell, which colour many such crystals, are missing. Its magnetic order, with its orbitals, has less symmetry than the given structure, and so adds to any difference between polarisations. Domains, or warmth, would average that part out. Local fields would lower the index and the absorption most for light polarised perpendicular to its layers. In our tests on four layered semiconductors, that index less the one within the layers was 0.2 to 0.6 too high, so a large birefringence may be half the real one, and a small one many times too small or of the wrong sign. If p, d or f levels of Te form a band edge, spin–orbit coupling mixes them, which can brighten a weak or forbidden transition, though not one that parity forbids, and can shrink the spread between polarisations.", "The onsets share the error of HSE06's gap. In our tests on 44 magnetic insulators of 3d metals, HSE06 missed the measured gap, mostly an edge of absorption, by 0.7 eV on average, and was usually too wide.", "The remaining notes are on the crystal's structure and ground state.", "In our tests on oxides, the gap in r²SCAN with a U missed measured ones by 0.5 eV on average, and was about as often too wide as too narrow.", "r²SCAN+U+rVV10 can choose the wrong magnetic order, or give one to a crystal that really has none."], "values": {"refractive_index_at_long_wavelengths": 2.0, "electronic_permittivity": 4.0, "refractive_index_at_589_nm": 2.05, "refractive_index_at_589_nm_by_polarisation": {"at 8° from c": 1.99, "along b": 2.02, "nearly perpendicular to the bc plane": 2.14}, "birefringence_at_long_wavelengths": 0.131, "birefringence_at_589_nm": 0.148, "abbe_number": 27, "onset_of_direct_absorption_at_1_per_μm_eV": 4.27, "onset_above_band_gap_eV": 0.15, "onset_of_direct_absorption_at_10_per_μm_eV": 4.75, "direct_absorption_at_589_nm_per_μm": 0, "efficiency_of_an_ideal_solar_cell_0.5_μm_thick_by_direct_absorption_percent": 0.0}, "structure": {"cell": {"a": 5.077, "b": 6.697, "c": 8.075, "beta": 106.44}, "sites": [["Co", "2a", 0, 0, 0], ["Co", "2e", 0.2557, 0.25, 0.7932], ["Te", "2e", 0.6023, 0.25, 0.2555], ["Cl", "2e", 0.1594, 0.25, 0.4924], ["Cl", "2e", 0.7441, 0.25, 0.7868], ["O", "2e", 0.2575, 0.25, 0.0705], ["O", "4f", 0.2442, 0.5408, 0.8409]], "relaxed_in": "r²SCAN+U+rVV10 (U = 2.3 eV on Co)", "starting_structure": "a calculated one from the Materials Project"}, "ground_state": {"method": "r²SCAN+U+rVV10", "program": "dft", "energy_above_hull_meV_per_atom": 0, "magnetic_order": "antiferromagnetic"}, "notes_on_the_results": {"notes": ["Every transition is moved up by 1.09 eV, which makes the least direct gap 4.18 eV, as in HSE06. The band gap in HSE06 is 4.12 eV, and without phonons nothing is absorbed between the two.", "The transition across r²SCAN+U+rVV10's least direct gap is weak: its Kane energy 2|p|²/m is 0.04 eV, as a mean over polarisations. That is summed over the 2 transitions within about 0.03 eV of the lowest. The first transition at that point whose mean Kane energy is 1 eV or more lies 1.87 eV higher.", "Some polarisation reaches 1 per μm at 4.21 eV, and at 4.43 eV all of them do, a spread of 0.22 eV. The first polarisation lies nearly perpendicular to the bc plane and the last at 7° from c, 89° apart.", "Up to 11 eV, the mean ε₂, smoothed, has a peak of 5.2 at 6.5 eV."]}, "run_times": {"this_property": ["HSE06 single point with band energies (32 atoms, 18 k-points, bands at 7 k-points, spin-polarised): 2.5 min on 32 vCPUs (AMD EPYC).", "r²SCAN+U+rVV10 single point with independent-particle optics, 2 runs (32 atoms, 72 k-points, spin-polarised): 5.2 min (1 k-point for the optics, 94 empty bands) and 76 min (147 empty bands) on 16 vCPUs (AMD EPYC).", "Together these used 23 vCPU-hours."]}}